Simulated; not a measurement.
{"stack_from_the_bottom_up": "Cu(111) | 15 atomic planes of N-terminated TiN(111) | Cu(111)", "subject": "The electrical resistance and the adhesion of a thin crystalline layer between two conductors, as at the floor of a via in a chip's wiring.", "series": ["Conductors on both sides of 15 atomic planes of N-terminated TiN(111) (what changes is the conductor, and with it the match of the lattices)", "Films of N-terminated TiN(111) between two crystals of Cu(111) (what changes is the film's thickness)"], "method": {"structure": "Plane-wave PAW r²SCAN in our DFT code, at 0 K, with a smooth cutoff centred on 510 eV and no spin–orbit coupling. The slab has 265 atoms and 71 Å², with vacuum beyond it and a dipole correction. Its crystals share one plane lattice, at which each bulk was relaxed along the normal. Each lead's outer planes keep that bulk's spacing, and the upper ones move as one block. The rest was relaxed with 12 k-points in the plane and 0.2 eV of Gaussian smearing, without spin.", "search": "The learned potentials PET-MAD-XS and PET-MAD proposed forms, in 450 relaxations and short anneals. Those varied each crystal's translation and twin, and the number of each lead's atoms at its face (by whole formula units), which come from or go to its bulk. 2 of 2 independent searches ended within 0.01 J/m² of PET-MAD's lowest. r²SCAN relaxed 6 forms, and the lowest that kept both leads' crystals whole is given. The faces, their terminations and orientation, and the repeat were chosen, and not searched. The interfaces were kept sharp, so mixing and reaction weren't tried.", "resistance": "Landauer transmission at zero bias between two semi-infinite perfect crystals, from plane-wave PAW DFT in our DFT code, in r²SCAN, PBEsol and LAK (the meta-GGA of Lebeda, Aschebrock and Kümmel), all on one structure. The junction's potential comes from a slab of 395 atoms, with about 15 Å or more of each crystal, k-points that span 38 Å or more, a Gaussian smearing of 0.1 eV and no search for lower electronic states. Each crystal's potential comes from a bulk run of its own. The plane waves fade out smoothly around 510 eV in r²SCAN, 480 eV in PBEsol and 570 eV in LAK. The conductance per area, G, is averaged over the electrons' energies at 300 K, with the atoms at rest, and is summed over 618 inequivalent k-points in r²SCAN, which the program refined. With G₁ and G₂ the perfect crystals' ballistic conductances, the specific resistance is 1/G − (1/G₁ + 1/G₂)/2, a formula that takes the arriving electrons' directions to be randomised. 1 fΩ m² is 10⁻¹⁵ Ω m².", "adhesion": "The work of adhesion parts two materials. A bare lead is left with a perfect, pure face, for which any atoms come from or go to its bulk, and a film stays on its other side. The stack has the same layers from both ends, so only its upper side was parted. Each half keeps the stack's plane lattice, and was shaken and relaxed by r²SCAN, with no search for reconstructions. The energies are single points with 28 k-points and 0.15 eV of smearing, extrapolated to none, each with a search for lower electronic states, which tries other magnetic orders in r²SCAN only. PBEsol and RPBE use r²SCAN's structures, scaled evenly to their own mean volume of the two leads."}, "checks_and_errors": {"resistance": "This method missed its lab check. On sharp joins of 27 pairs of elemental metals, the main method differed from the resistances measured in cold, mostly sputtered multilayers by a factor of 1.8 on average, with 16 too high, and several off by over threefold. A magnet counted by a quarter of the sum of its two spins' resistances. Without the 4 pairs that mix most in those samples the mean factor was 1.6. Where two pairs' measurements differ by over 75%, it ordered them rightly 83% of the time. Through a layer of h-BN it was many orders of magnitude under the one measurement, whose transferred sheet may not have been in clean contact. We found no usable measurement for a conducting liner, a residue or a compound's join. As a second code, SIESTA with TBtrans repeated 88 of our smaller junctions in PBEsol, on the same structures and by the same formula. Of those, 53 had a liner or residue, and 81 were drawn at random. It gave no result on 2 more. It hadn't finished 2 more. Our DFT code's whole resistance differed from SIESTA's by a median 1.9%, and by at most 17%.", "adhesion": "Works of adhesion missed our lab check, on 12 similar pairs, nearly all with Cu. Clean cells at 0 K differed from the measurements, most of which were made hot, by 99% of their size on average (10 too high).", "our_tests_of_these_stacks": "In 12 stacks, longer leads with refined k-points moved the resistance by under 4%, but by 9% through graphene. In eight, denser k-points moved the work by under 1%. Relaxing 4 Å more of each lead moved the work by up to 3%, and the resistance by up to 4% in six joins and by 5, 9 and 21% through three crystalline films. In 11 such stacks drawn at random, a search of twice the effort from another seed found a form over 0.01 J/m² lower once, by 0.08 J/m². The match matters more: Mo(001) | TiN(001) | Mo(001) had about three times the resistance and twice the adhesion with Mo[100] along TiN[110], atom for atom, as with their cube axes aligned, at 8:9 cells.", "limits": "The film has no vacancies or grain boundaries, and its atoms are at rest, so it lacks a real film's own resistivity, and its resistance needn't rise with its thickness. A real liner is often amorphous, off its formula or oxidised. A small repeat has no widely spaced misfit dislocations, and fixes the crystals' orientation and strain."}, "layers_in_r²SCAN": {"lower Cu": {"crystal": "fcc", "surface_cells": 13, "principal_strains_in_the_plane_percent": [-0.5, -0.5], "strain_along_the_normal_percent": 0.4}, "TiN": {"crystal": "rock salt", "surface_cells": 9, "principal_strains_in_the_plane_percent": [1.0, 1.0], "height_from_its_lowest_atom_to_its_highest_A": 16.78, "mean_and_largest_distance_of_an_atom_from_its_crystal's_site_A": [0.04, 0.22], "least_angle_between_its_closest_rows_of_metal_atoms_and_those_of_the_crystal_below_deg": 14}, "upper Cu": {"crystal": "fcc", "surface_cells": 13, "principal_strains_in_the_plane_percent": [-0.5, -0.5], "strain_along_the_normal_percent": 0.4, "least_angle_between_its_closest_rows_of_metal_atoms_and_those_of_the_crystal_below_deg": 14, "orientation": "the lower lead's"}, "atoms_added_to_the_lower_and_the_upper_lead's_perfect_face": [0, 0]}, "resistance": {"by_method": {"r²SCAN": {"specific_resistance_fOhm_m2": 2.87, "conductance_per_fOhm_m2": 0.2655, "perfect_crystal's_ballistic_conductance_per_fOhm_m2": 1.12, "percent_of_channels_reflected": 76.2, "program's_estimate_of_the_k_sum's_error_in_the_conductance_percent": 0.8}, "PBEsol": {"specific_resistance_fOhm_m2": 2.48, "conductance_per_fOhm_m2": 0.2964, "perfect_crystal's_ballistic_conductance_per_fOhm_m2": 1.12, "percent_of_channels_reflected": 73.4, "program's_estimate_of_the_k_sum's_error_in_the_conductance_percent": 0.8}, "LAK": {"specific_resistance_fOhm_m2": 3.1, "conductance_per_fOhm_m2": 0.2505, "perfect_crystal's_ballistic_conductance_per_fOhm_m2": 1.12, "percent_of_channels_reflected": 77.6, "program's_estimate_of_the_k_sum's_error_in_the_conductance_percent": 0.8}}, "range_across_methods_as_percent_of_their_mean": 22.0, "what_it_adds_to_a_via_of_10_by_10_nm_in_r²SCAN_ohm": 28.7}, "adhesion": {"TiN | upper Cu": {"work_of_adhesion_J_m2": {"r²SCAN": 1.85, "PBEsol": 2.17, "RPBE": 0.94}, "work_functions_of_the_parted_faces_in_r²SCAN_eV": {"lower half": 6.68, "upper half": 4.87}}}, "other_low_forms": [{"r²SCAN_energy_over_the_given_form_J_m2": 0.03, "atoms_added_to_the_lower_and_the_upper_lead's_perfect_face": [-1, 0], "r²SCAN_specific_resistance_fOhm_m2": 3.35}], "bonds_and_charges_in_r²SCAN": {"lower Cu | TiN": {"spacing_of_the_two_first_layers_A": 1.76, "their_ranges_of_heights_A": [0.18, 0.12], "pairs_of_the_two_materials": {"Cu-N": {"shortest_A": 1.91, "within_2.44_A": {"per_nm2": 21.1, "mean_A": 2.08}}, "Cu-Ti": {"shortest_A": 2.79, "within_3.32_A": {"per_nm2": 25.3, "mean_A": 3.03}}}, "atoms_at_the_interface": {"lower Cu": {"Cu": {"atoms": 13, "mean_bader_charge_e": 0.23}}, "TiN": {"N": {"atoms": 9, "mean_bader_charge_e": -1.5}}}}, "TiN | upper Cu": {"spacing_of_the_two_first_layers_A": 1.76, "their_ranges_of_heights_A": [0.11, 0.15], "pairs_of_the_two_materials": {"N-Cu": {"shortest_A": 1.91, "within_2.44_A": {"per_nm2": 19.6, "mean_A": 2.06}}, "Ti-Cu": {"shortest_A": 2.77, "within_3.32_A": {"per_nm2": 25.3, "mean_A": 3.02}}}, "atoms_at_the_interface": {"TiN": {"N": {"atoms": 9, "mean_bader_charge_e": -1.5}}, "upper Cu": {"Cu": {"atoms": 13, "mean_bader_charge_e": 0.23}}}}, "the leads' deeper relaxed planes": {"lower Cu": {"Cu": {"atoms": 26, "mean_bader_charge_e": 0.01}}, "upper Cu": {"Cu": {"atoms": 26, "mean_bader_charge_e": 0.01}}}, "net_bader_charge_e_per_nm2": {"lower Cu": 4.4, "TiN": -8.9, "upper Cu": 4.4}}, "structure": {"about": "The relaxed slab. Its first 26 atoms and its next 26 are perfect crystal, which the lower and the upper lead continue.", "cell_A": [[9.0703, 0.0, 0.0], [-4.5351, 7.8551, 0.0], [0.0, 0.0, 50.0]], "atoms_A": [["Cu", 0.422, 1.484, 8.572], ["Cu", -0.276, 3.901, 8.572], ["Cu", -0.973, 6.318, 8.572], ["Cu", 2.864, 0.88, 8.572], ["Cu", 2.166, 3.297, 8.572], ["Cu", 1.469, 5.713, 8.572], ["Cu", 5.306, 0.275, 8.572], ["Cu", 4.608, 2.692, 8.572], ["Cu", 3.911, 5.109, 8.572], ["Cu", 3.213, 7.526, 8.572], ["Cu", 7.05, 2.088, 8.572], ["Cu", 6.353, 4.505, 8.572], ["Cu", -3.415, 6.922, 8.572], ["Cu", -0.624, 2.491, 6.5], ["Cu", -1.322, 4.908, 6.5], ["Cu", -2.02, 7.325, 6.5], ["Cu", 1.818, 1.887, 6.5], ["Cu", 1.12, 4.304, 6.5], ["Cu", 0.422, 6.721, 6.5], ["Cu", 4.26, 1.282, 6.5], ["Cu", 3.562, 3.699, 6.5], ["Cu", 2.864, 6.116, 6.5], ["Cu", 6.702, 0.678, 6.5], ["Cu", 6.004, 3.095, 6.5], ["Cu", 5.306, 5.512, 6.5], ["Cu", 0.073, 0.074, 6.5], ["Cu", 3.495, 6.503, 41.156], ["Cu", 7.332, 1.065, 41.156], ["Cu", 6.635, 3.482, 41.156], ["Cu", -3.133, 5.899, 41.156], ["Cu", 0.704, 0.461, 41.156], ["Cu", 0.006, 2.878, 41.156], ["Cu", -0.691, 5.295, 41.156], ["Cu", -1.389, 7.712, 41.156], ["Cu", 2.448, 2.274, 41.156], ["Cu", 1.751, 4.691, 41.156], ["Cu", 1.053, 7.107, 41.156], ["Cu", 4.89, 1.669, 41.156], ["Cu", 4.193, 4.086, 41.156], ["Cu", 4.541, 5.496, 43.228], ["Cu", 8.379, 0.058, 43.228], ["Cu", -1.389, 2.475, 43.228], ["Cu", -2.087, 4.892, 43.228], ["Cu", -2.785, 7.309, 43.228], ["Cu", 1.053, 1.871, 43.228], ["Cu", 0.355, 4.288, 43.228], ["Cu", -0.343, 6.705, 43.228], ["Cu", 3.495, 1.267, 43.228], ["Cu", 2.797, 3.683, 43.228], ["Cu", 2.099, 6.1, 43.228], ["Cu", 5.937, 0.662, 43.228], ["Cu", 5.239, 3.079, 43.228], ["N", 4.887, 5.988, 16.486], ["N", 1.889, 5.993, 16.577], ["N", -1.148, 6.003, 16.591], ["N", 1.875, 0.765, 16.502], ["N", 7.925, 0.782, 16.48], ["N", 4.907, 0.777, 16.565], ["N", 3.409, 3.375, 16.47], ["N", 0.381, 3.381, 16.537], ["N", 6.416, 3.385, 16.485], ["Ti", -2.651, 5.119, 17.502], ["Ti", 3.399, 5.126, 17.526], ["Ti", 0.371, 5.134, 17.472], ["Ti", -1.14, 7.749, 17.48], ["Ti", -4.162, 7.738, 17.465], ["Ti", 1.874, 7.743, 17.473], ["Ti", 4.898, 2.511, 17.532], ["Ti", 1.889, 2.524, 17.497], ["Ti", -1.15, 2.517, 17.493], ["N", -2.666, 6.878, 18.808], ["N", 3.399, 6.881, 18.808], ["N", 0.372, 6.877, 18.823], ["N", 3.389, 1.64, 18.811], ["N", 0.369, 1.633, 18.803], ["N", 6.426, 1.641, 18.81], ["N", 4.906, 4.256, 18.809], ["N", 1.885, 4.248, 18.815], ["N", -1.143, 4.249, 18.815], ["Ti", -1.146, 6.003, 20.018], ["Ti", 4.907, 5.999, 20.024], ["Ti", 1.882, 5.996, 20.021], ["Ti", 4.909, 0.769, 20.023], ["Ti", 1.883, 0.768, 20.015], ["Ti", 7.93, 0.761, 20.012], ["Ti", 6.41, 3.386, 20.027], ["Ti", 3.398, 3.381, 20.033], ["Ti", 0.37, 3.383, 20.018], ["N", -1.141, 7.745, 21.224], ["N", -4.165, 7.748, 21.222], ["N", 1.883, 7.746, 21.224], ["N", 4.907, 2.508, 21.23], ["N", 1.879, 2.51, 21.225], ["N", -1.14, 2.509, 21.223], ["N", -2.65, 5.13, 21.227], ["N", 3.392, 5.131, 21.227], ["N", 0.369, 5.13, 21.224], ["Ti", 0.372, 6.873, 22.43], ["Ti", -2.657, 6.874, 22.43], ["Ti", 3.394, 6.875, 22.432], ["Ti", 6.419, 1.637, 22.432], ["Ti", 3.393, 1.636, 22.428], ["Ti", 0.372, 1.634, 22.435], ["Ti", -1.139, 4.255, 22.432], ["Ti", 4.905, 4.256, 22.427], ["Ti", 1.883, 4.254, 22.431], ["N", 4.905, 0.765, 23.653], ["N", 1.884, 0.765, 23.654], ["N", 7.929, 0.765, 23.653], ["N", 6.417, 3.384, 23.654], ["N", 3.395, 3.382, 23.655], ["N", 0.37, 3.384, 23.652], ["N", -1.141, 6.003, 23.652], ["N", 4.906, 6.001, 23.654], ["N", 1.881, 6.001, 23.653], ["Ti", 1.885, 7.748, 24.863], ["Ti", -1.14, 7.746, 24.863], ["Ti", -4.166, 7.75, 24.863], ["Ti", -1.14, 2.511, 24.865], ["Ti", 4.909, 2.51, 24.867], ["Ti", 1.878, 2.513, 24.863], ["Ti", 0.37, 5.129, 24.867], ["Ti", -2.651, 5.128, 24.866], ["Ti", 3.393, 5.132, 24.864], ["N", 6.417, 1.639, 26.075], ["N", 3.394, 1.64, 26.073], ["N", 0.372, 1.638, 26.076], ["N", -1.141, 4.258, 26.075], ["N", 4.905, 4.258, 26.075], ["N", 1.884, 4.258, 26.076], ["N", 0.371, 6.877, 26.075], ["N", -2.653, 6.876, 26.074], ["N", 3.395, 6.875, 26.077], ["Ti", 7.926, 0.769, 27.296], ["Ti", 4.906, 0.768, 27.299], ["Ti", 1.884, 0.768, 27.301], ["Ti", 0.369, 3.384, 27.295], ["Ti", 6.42, 3.388, 27.295], ["Ti", 3.395, 3.387, 27.3], ["Ti", 1.882, 6.005, 27.298], ["Ti", -1.14, 6.003, 27.298], ["Ti", 4.908, 6.002, 27.299], ["N", -1.14, 2.513, 28.507], ["N", 4.909, 2.514, 28.504], ["N", 1.88, 2.516, 28.501], ["N", 0.372, 5.13, 28.506], ["N", -2.652, 5.129, 28.505], ["N", 3.393, 5.133, 28.504], ["N", 1.886, 7.748, 28.504], ["N", -1.139, 7.748, 28.499], ["N", -4.168, 7.75, 28.503], ["Ti", 0.376, 1.641, 29.71], ["Ti", 6.421, 1.638, 29.713], ["Ti", 3.39, 1.637, 29.695], ["Ti", 1.883, 4.255, 29.709], ["Ti", -1.146, 4.259, 29.717], ["Ti", 4.906, 4.257, 29.709], ["Ti", 3.399, 6.875, 29.711], ["Ti", 0.371, 6.885, 29.702], ["Ti", -2.648, 6.877, 29.699], ["N", 0.36, 3.377, 30.923], ["N", 6.425, 3.385, 30.926], ["N", 3.396, 3.38, 30.912], ["N", 1.878, 6.006, 30.905], ["N", -1.142, 5.998, 30.917], ["N", 4.917, 6.004, 30.914], ["N", 7.928, 0.777, 30.921], ["N", 4.908, 0.772, 30.915], ["N", 1.882, 0.769, 30.919], ["Ti", 1.896, 2.513, 32.226], ["Ti", -1.138, 2.508, 32.273], ["Ti", 4.897, 2.506, 32.213], ["Ti", 3.394, 5.132, 32.256], ["Ti", 0.372, 5.136, 32.244], ["Ti", -2.663, 5.144, 32.247], ["Ti", -4.159, 7.753, 32.219], ["Ti", 1.881, 7.739, 32.255], ["Ti", -1.144, 7.749, 32.187], ["N", 1.88, 4.254, 33.144], ["N", -1.14, 4.256, 33.251], ["N", 4.909, 4.257, 33.177], ["N", 3.404, 6.878, 33.14], ["N", 0.36, 6.884, 33.178], ["N", -2.629, 6.89, 33.241], ["N", 0.375, 1.627, 33.244], ["N", 6.395, 1.643, 33.237], ["N", 3.396, 1.635, 33.251], ["Cu", 4.874, 1.684, 34.895], ["Cu", 4.277, 4.162, 35.004], ["Cu", 3.456, 6.557, 35.023], ["Cu", 7.234, 1.085, 34.968], ["Cu", 6.672, 3.526, 34.869], ["Cu", -3.11, 5.989, 34.976], ["Cu", 0.669, 0.502, 34.968], ["Cu", 0.042, 2.817, 34.925], ["Cu", -0.659, 5.225, 34.969], ["Cu", -1.41, 7.702, 34.943], ["Cu", 2.521, 2.256, 34.984], ["Cu", 1.806, 4.633, 35.019], ["Cu", 0.982, 7.057, 35.008], ["Cu", 5.926, 0.65, 37.019], ["Cu", 5.269, 3.071, 36.992], ["Cu", 4.548, 5.526, 37.034], ["Cu", 8.369, 0.09, 37.026], ["Cu", -1.381, 2.489, 36.999], ["Cu", -2.099, 4.893, 37.006], ["Cu", -2.793, 7.338, 37.027], ["Cu", 1.078, 1.891, 37.019], ["Cu", 0.367, 4.275, 37.022], ["Cu", -0.367, 6.682, 37.025], ["Cu", 3.522, 1.253, 37.013], ["Cu", 2.839, 3.682, 37.034], ["Cu", 2.093, 6.095, 37.036], ["Cu", 2.451, 7.514, 39.099], ["Cu", 6.293, 2.073, 39.086], ["Cu", 5.589, 4.49, 39.09], ["Cu", 4.889, 6.918, 39.1], ["Cu", -0.336, 1.482, 39.091], ["Cu", -1.04, 3.89, 39.088], ["Cu", -1.745, 6.304, 39.094], ["Cu", 2.107, 0.873, 39.094], ["Cu", 1.413, 3.289, 39.099], ["Cu", 0.703, 5.698, 39.099], ["Cu", 4.544, 0.255, 39.096], ["Cu", 3.859, 2.675, 39.091], ["Cu", 3.152, 5.099, 39.102], ["Cu", 3.92, 5.139, 14.777], ["Cu", 4.555, 2.705, 14.773], ["Cu", 5.22, 0.325, 14.716], ["Cu", 1.501, 5.778, 14.71], ["Cu", 2.22, 3.312, 14.779], ["Cu", 2.784, 0.811, 14.738], ["Cu", -0.987, 6.252, 14.705], ["Cu", -0.175, 3.875, 14.733], ["Cu", 0.434, 1.459, 14.883], ["Cu", -3.461, 6.841, 14.776], ["Cu", 6.372, 4.438, 14.741], ["Cu", 7.033, 2.122, 14.832], ["Cu", 3.168, 7.614, 14.761], ["Cu", 2.881, 6.14, 12.705], ["Cu", 3.556, 3.717, 12.707], ["Cu", 4.211, 1.288, 12.698], ["Cu", 0.409, 6.726, 12.692], ["Cu", 1.133, 4.317, 12.698], ["Cu", 1.788, 1.899, 12.729], ["Cu", -2.038, 7.302, 12.698], ["Cu", -1.316, 4.872, 12.695], ["Cu", -0.633, 2.466, 12.739], ["Cu", 0.078, 0.076, 12.729], ["Cu", 5.318, 5.49, 12.704], ["Cu", 5.985, 3.063, 12.715], ["Cu", 6.677, 0.684, 12.71], ["Cu", 1.814, 7.121, 10.63], ["Cu", 2.514, 4.711, 10.63], ["Cu", 3.198, 2.292, 10.636], ["Cu", -0.635, 7.724, 10.627], ["Cu", 0.069, 5.307, 10.626], ["Cu", 0.761, 2.893, 10.64], ["Cu", 1.463, 0.477, 10.639], ["Cu", -2.368, 5.905, 10.627], ["Cu", -1.677, 3.481, 10.639], ["Cu", 8.092, 1.074, 10.643], ["Cu", 4.265, 6.517, 10.637], ["Cu", 4.955, 4.094, 10.635], ["Cu", 5.642, 1.676, 10.631]]}, "run_times": ["r²SCAN relaxation of a bulk crystal, in our DFT code, 2 runs (1 to 2 atoms): 4 to 5 s each on 8 vCPUs (AMD EPYC).", "r²SCAN relaxation of the bulk crystals on their common plane lattice, in our DFT code (1 atoms): 33 s on 8 vCPUs (AMD EPYC).", "search for the stack's forms with the learned potentials PET-MAD-XS and PET-MAD, 2 runs (265 atoms): 1,695 to 2,811 s each on 16 vCPUs (AMD EPYC, Intel Xeon).", "r²SCAN relaxation of the stack, in our DFT code (265 atoms): 57 s on one H100.", "r²SCAN relaxation of the stack, in our DFT code, 5 runs (263 to 265 atoms): 41 to 85 s each on one H200.", "r²SCAN single point of a strained bulk crystal, in our DFT code (1 atoms): 19 s on 8 vCPUs (AMD EPYC).", "r²SCAN single point, in our DFT code, 2 runs (264 to 265 atoms): 253 to 254 s each on one H100.", "r²SCAN relaxation of one of the parted halves, in our DFT code, 2 runs (65 to 200 atoms): 12 to 36 s each on one H200.", "r²SCAN single point, in our DFT code, 2 runs (65 to 200 atoms): 45 to 125 s each on one H200.", "PBEsol relaxation of a bulk crystal, in our DFT code (1 atoms): 6 s on 8 vCPUs (AMD EPYC).", "PBEsol single point, in our DFT code (200 atoms): 75 s on one H100.", "RPBE relaxation of a bulk crystal, in our DFT code (1 atoms): 6 s on 8 vCPUs (AMD EPYC).", "RPBE single point, in our DFT code, 3 runs (65 to 265 atoms): 21 to 105 s each on one H200.", "PBEsol single point, in our DFT code, 2 runs (65 to 265 atoms): 28 to 112 s each on one H200.", "r²SCAN transmission in our DFT code, 4 runs (394 to 395 atoms): 192 to 574 s each on one H200.", "PBEsol transmission in our DFT code, 2 runs (395 atoms): 178 to 509 s each on one H200.", "LAK transmission in our DFT code, 2 runs (395 atoms): 289 to 2,390 s each on one H200."]}